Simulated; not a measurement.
{"formula": "Sb4Te2S", "space_group": "R-3m", "property": "plasma frequency and Fermi velocity", "method": {"name": "r²SCAN+rVV10", "program": "The DFT code and BoltzTraP2 26.3.1", "known_error": "In our tests on 28 metals, its plasma frequencies missed the measured ones by 13% in the median and were mostly too high, most of all in the magnets Fe and FeSn, at 1.7 and 2.6 times the measured."}, "notes": ["The remaining notes are on the crystal's structure and ground state.", "The ground state's two gaps alone don't show whether spin–orbit coupling has inverted the bands."], "caution": "Some of these results are doubtful; see the notes after them.", "structure": {"cell": {"a": 4.193, "c": 41.945}, "sites": [["Sb", "6c", 0, 0, 0.1479], ["Sb", "6c", 0, 0, 0.2944], ["Te", "6c", 0, 0, 0.4135], ["S", "3a", 0, 0, 0]], "relaxed_in": "r²SCAN+rVV10", "starting_structure": "a calculated one, made by putting other elements into a structure from the Materials Project or the Crystallography Open Database and relaxing it with the learned potential PET-OMat"}, "values": {"plasma_frequency_eV": null, "rms_fermi_velocity_1e5_m_per_s": null, "resistivity_times_mean_free_path_1e-16_ohm_m2": null}, "ground_state": {"method": "r²SCAN+rVV10", "program": "dft", "energy_above_hull_meV_per_atom": 15, "magnetic_order": "none"}, "notes_on_the_results": {"notes": ["BoltzTraP2 interpolated the bands from 16779 irreducible k-points. The sums over the Fermi surface are at 300 K, without spin–orbit coupling. The plasma frequency is Drude's, unscreened. All electrons are taken to have one mean free path λ, which isn't calculated. Correlations that make electrons heavier are left out. The figures below failed a check, so they are only a guide, and aren't given as values.", "The plasma frequency is 0.38 eV in the ab plane and 0.26 along c, with a root mean square of 0.35. The root-mean-square velocity is 4.91 × 10⁵ m/s.", "The resistivity times λ is 1800 × 10⁻¹⁶ Ω m² in the ab plane and 3300 along c, with a harmonic mean of 2100. A product of over 999 isn't given as a value, since it is only rough, and the k-mesh's noise can make it far too low.", "With under 0.02 states per eV and atom at the Fermi level the sums are unsure, since the k-meshes may miss or misjudge such small pockets of carriers. The valence and conduction bands overlap by next to nothing, if at all, so the number of carriers depends strongly on the temperature.", "These figures aren't settled: between the two densest k-meshes that were used, the lowest, the middle and the highest plasma frequency differ by 0.02, 0.04 and 0.04 eV, and their root mean square by 10%.", "The remaining notes are on the crystal's structure and ground state.", "The ground state's bands, in r²SCAN+rVV10, touch or overlap only slightly, and that functional can close a real gap."]}, "run_times": {"this_property": ["r²SCAN+rVV10 single point with band energies (7 atoms, 121 k-points, bands at 49 k-points): 11 s on 4 vCPUs (AMD EPYC).", "r²SCAN+rVV10 single point with band energies, 20 runs (7 atoms, 121 k-points): from 7 s (bands at 320 k-points) to 1.9 min (bands at 1,917 k-points) on 16 vCPUs, summing to 11 min.", "BoltzTraP2, band interpolation and Boltzmann transport, 5 runs (7 atoms): from 2 s (3 bands, 49 irreducible k-points) to 19 s (4 bands, 1,909 irreducible k-points) on 4 vCPUs (Intel Xeon), summing to 30 s.", "BoltzTraP2, band interpolation and Boltzmann transport, 2 runs (7 atoms, 4 bands): 2.0 min (5,753 irreducible k-points) and 21 min (16,779 irreducible k-points) on 32 vCPUs.", "Together these used 15 vCPU-hours."]}}